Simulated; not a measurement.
{"formula": "LaNiZnAl", "space_group": "R3m", "property": "relaxed structure and formation energy", "method": {"name": "r²SCAN", "program": "dft", "known_error": "On alloys and other crystals with few anions or none in our tests, it missed measured formation enthalpies by 0.05 eV per atom and volumes by 1.5% on average. Its competing phases and elements may have used any of our builds. Put on one zero, their energies agreed within 0.13 meV per atom in nine of ten, but about one magnetic run in fifty ended in another state."}, "notes": ["A learned potential took the relaxation's first steps, and DFT finished it. No distortion of lower symmetry was looked for, except any that an order of spins or orbitals brings, so the crystal may be unstable against one.", "The hull is built from a list of measured and predicted phases of these elements, in the same method. Most of those were relaxed by a learned potential and then loosely by DFT, which in a few left the potential's cell as it was.", "In our tests the cohesive energies of 22 transition metals missed by 0.4 eV per atom on average, and a compound carries its elements' errors in proportion.", "The states at the Fermi level are averaged over about 0.1 eV.", "Our list of phases has no other structure of this formula, so none was compared."], "structure": {"cell": {"a": 4.275, "c": 15.213}, "sites": [["La", "3a", 0, 0, 0], ["Ni", "3a", 0, 0, 0.1839], ["Zn", "3a", 0, 0, 0.799], ["Al", "3a", 0, 0, 0.5169]], "relaxed_in": "r²SCAN", "before_relaxation": {"source": "a calculated one from the Alexandria database", "space_group": "R3m", "cell": {"a": 4.316, "c": 15.071}, "sites": [["La", "3a", 0, 0, 0], ["Ni", "3a", 0, 0, 0.187], ["Zn", "3a", 0, 0, 0.7972], ["Al", "3a", 0, 0, 0.519]]}}, "values": {"formation_energy_eV_per_atom": -0.441, "energy_above_hull_meV_per_atom": 80, "cohesive_energy_eV_per_atom": 3.85, "band_gap_eV": 0.0, "states_at_fermi_level_per_eV_per_atom": 0.8, "unenhanced_sommerfeld_coefficient_mJ_per_K2_per_mol_of_atoms": 1.89, "density_g_per_cm3": 6.0, "volume_Å3_per_atom": 20.06, "magnetic_order": "none", "dimensions_of_bonding": 3, "is_polar": true, "nearest_neighbours_Å": {"Ni–Al": 2.47, "Zn–Al": 2.59, "La–Ni": 2.8}, "neighbours": {"La": "4 Ni (1 at 2.80 and 3 at 3.36 Å), 4 Zn (1 at 3.06 and 3 at 3.19 Å) and 3 Al at 3.36 Å", "Ni": "3 Al at 2.47 Å, 3 Zn at 2.59 Å and 4 La (1 at 2.80 and 3 at 3.36 Å)", "Zn": "3 Al at 2.59 Å, 3 Ni at 2.59 Å and 4 La (1 at 3.06 and 3 at 3.19 Å)", "Al": "3 Ni at 2.47 Å, 3 Zn at 2.59 Å and 3 La at 3.36 Å"}, "lowest_mixture_of_other_formulas": [{"formula": "LaNi2Al3", "space_group": "Cmcm", "share_of_atoms": 0.375, "formation_energy_eV_per_atom": -0.654, "structure_is_from": "the Materials Project"}, {"formula": "LaNiZn2", "space_group": "Cmcm", "share_of_atoms": 0.25, "formation_energy_eV_per_atom": -0.406, "structure_is_by_analogy": true}, {"formula": "LaZn2", "space_group": "Imma", "share_of_atoms": 0.188, "formation_energy_eV_per_atom": -0.4, "structure_is_from": "the Materials Project"}, {"formula": "LaNiAl", "space_group": "C2/m", "share_of_atoms": 0.188, "formation_energy_eV_per_atom": -0.532, "structure_is_from": "OQMD"}], "energy_above_that_mixture_meV_per_atom": 80}, "notes_on_the_results": {"notes": ["The formation energy is relative to double hcp La, ferromagnetic fcc Ni, hcp Zn and fcc Al.", "No lower state came from starting with parallel or opposed spins. The first, coarse run had moments, which died in the relaxation."]}, "run_times": {"relaxation_and_ground_state": ["The learned potential PET-OMat, first guess at the structure, which DFT may not use (4 atoms): 10 s on 4 vCPUs (AMD EPYC).", "r²SCAN single point, 11 runs: from 4 s (4 atoms, 448 k-points, light settings) to 46 s (8 atoms, 224 k-points, spin-polarised, light settings) on 4 vCPUs, summing to 2.2 min.", "r²SCAN single point, 3 runs (8 atoms, 256 k-points, spin-polarised, light settings): 14 to 23 s each on 16 vCPUs (Intel Xeon), summing to 54 s.", "r²SCAN relaxation, 3 runs (4 atoms, 6 steps): from 18 s (3,125 k-points) to 19 s (675 k-points, spin-polarised) on 16 vCPUs, summing to 56 s.", "r²SCAN single point with band energies (4 atoms, 675 k-points, bands at 264 k-points): 10 s on 4 vCPUs (AMD EPYC).", "Together these used 39 vCPU-minutes."]}}